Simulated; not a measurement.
{"series": "Core levels of the products of the adsorption of AlEt3 on Si₀.₅Ge₀.₅(100)", "what_changes": "how the surface is ended", "about": "These values are gathered from the members' own records, and the series may have further members that aren't given here. A pair of members is compared in the methods that have both. The methods disagree on it if two put it in opposite orders, each by more than any stated margin, and it's otherwise too close to tell if one is within that margin. Signs are counted likewise. A percentage is null where the mean size is within the margin. Agreement between methods doesn't show that they're right.", "quantities": [{"quantity": "Al 2p3/2 binding energy from the clean face's vacuum level, in eV", "methods_and_checks": ["Plane-wave PAW DFT in VASP 6.6.1, as the difference of total energies with and without a core hole, corrected on a surface for the hole's periodic images. Each functional takes the same structure, which r²SCAN+rVV10 in our DFT code relaxed, mostly from a learned potential's proposal. Each element's binding energies are tied to one measured line, so the functionals' agreement on their size shows little, and it's their changes between members that test them. The runs have a frozen core, and on our test molecules r²SCAN's 2p shifts of Al, Si, P and S were on average 6 to 7% larger than all-electron PySCF's, by up to 0.6 eV, and some metals' were off by as large a share or more. A small shift whose initial- and final-state parts nearly cancel can be off by a larger one. A member with unlike atoms of an element gives the sort that its note names. Unless the quantity names an element, that atom can be of another element from one member to the next, as the one that binds comes first. Outside metals each face has its own zero, its vacuum level, so a change of binding energy between faces includes that of their potentials, and spectra wouldn't show it as it stands. Members can differ in their site and coverage, and their own records have the known errors."], "members": [{"member": "bare Si₀.₅Ge₀.₅(100), with buckled dimers (p(2×2))", "note": "2p3/2 of Al in C4H10Al, bonded to 2 C, and to Ge of the surface; its sort is unchecked against measurements", "r²SCAN": 77.99, "HSE06": 77.97, "PBEsol": 77.88}, {"member": "Si₀.₅Ge₀.₅(100)-(2×1), with one Cl on each dimer atom", "note": "2p3/2 of Al in C4H10Al, bonded to 2 C, and to Cl of the surface; its sort is unchecked against measurements", "r²SCAN": 78.5, "HSE06": 78.49, "PBEsol": 78.38}, {"member": "Si₀.₅Ge₀.₅(100)-(2×1), with one H on each dimer atom", "note": "2p3/2 of Al in C4H10Al, bonded to 2 C, and to Ge of the surface; its sort is unchecked against measurements", "r²SCAN": 77.92, "HSE06": 77.89, "PBEsol": 77.84}, {"member": "Si₀.₅Ge₀.₅(100), with OH on each dimer's Si and H on its Ge, on alternate sides of the row", "note": "2p3/2 of Al in C4H10Al, bonded to 2 C, and to O of the surface; its sort is unchecked against measurements", "r²SCAN": 78.47, "HSE06": 78.5, "PBEsol": 78.34}], "agreement": {"margin": 0.1, "all methods": {"on_each_member's_sign": {"agree": 4, "disagree": 0}, "on_each_pair's_order": {"agree": 4, "disagree": 0, "too_close_to_tell": 2}}, "HSE06 against r²SCAN": {"on_each_member's_sign": {"agree": 4, "disagree": 0}, "on_each_pair's_order": {"agree": 4, "disagree": 0, "too_close_to_tell": 2}, "mean_difference": -0.0075, "mean_absolute_difference_as_percent_of_the_mean_size": 0.0, "mean_absolute_difference_in_changes_between_members_as_percent_of_their_mean_size": 8.6}, "PBEsol against r²SCAN": {"on_each_member's_sign": {"agree": 4, "disagree": 0}, "on_each_pair's_order": {"agree": 4, "disagree": 0, "too_close_to_tell": 2}, "mean_difference": -0.11, "mean_absolute_difference_as_percent_of_the_mean_size": 0.1, "mean_absolute_difference_in_changes_between_members_as_percent_of_their_mean_size": 7.2}}}, {"quantity": "shift from free AlEt3's Al bonded to 3 C, in eV", "methods_and_checks": ["Plane-wave PAW DFT in VASP 6.6.1, as the difference of total energies with and without a core hole, corrected on a surface for the hole's periodic images. Each functional takes the same structure, which r²SCAN+rVV10 in our DFT code relaxed, mostly from a learned potential's proposal. Each element's binding energies are tied to one measured line, so the functionals' agreement on their size shows little, and it's their changes between members that test them. The runs have a frozen core, and on our test molecules r²SCAN's 2p shifts of Al, Si, P and S were on average 6 to 7% larger than all-electron PySCF's, by up to 0.6 eV, and some metals' were off by as large a share or more. A small shift whose initial- and final-state parts nearly cancel can be off by a larger one. A member with unlike atoms of an element gives the sort that its note names. Unless the quantity names an element, that atom can be of another element from one member to the next, as the one that binds comes first. Outside metals each face has its own zero, its vacuum level, so a change of binding energy between faces includes that of their potentials, and spectra wouldn't show it as it stands. Members can differ in their site and coverage, and their own records have the known errors."], "members": [{"member": "bare Si₀.₅Ge₀.₅(100), with buckled dimers (p(2×2))", "note": "2p3/2 of Al in C4H10Al, bonded to 2 C, and to Ge of the surface; counted from free AlEt3's Al bonded to 3 C; its sort is unchecked against measurements", "r²SCAN": -0.91, "HSE06": -0.91, "PBEsol": -0.99}, {"member": "Si₀.₅Ge₀.₅(100)-(2×1), with one Cl on each dimer atom", "note": "2p3/2 of Al in C4H10Al, bonded to 2 C, and to Cl of the surface; counted from free AlEt3's Al bonded to 3 C; its sort is unchecked against measurements", "r²SCAN": -0.41, "HSE06": -0.39, "PBEsol": -0.5}, {"member": "Si₀.₅Ge₀.₅(100)-(2×1), with one H on each dimer atom", "note": "2p3/2 of Al in C4H10Al, bonded to 2 C, and to Ge of the surface; counted from free AlEt3's Al bonded to 3 C; its sort is unchecked against measurements", "r²SCAN": -0.99, "HSE06": -0.98, "PBEsol": -1.03}, {"member": "Si₀.₅Ge₀.₅(100), with OH on each dimer's Si and H on its Ge, on alternate sides of the row", "note": "2p3/2 of Al in C4H10Al, bonded to 2 C, and to O of the surface; counted from free AlEt3's Al bonded to 3 C; its sort is unchecked against measurements", "r²SCAN": -0.43, "HSE06": -0.38, "PBEsol": -0.53}], "agreement": {"margin": 0.1, "all methods": {"on_each_member's_sign": {"agree": 4, "disagree": 0}, "on_each_pair's_order": {"agree": 4, "disagree": 0, "too_close_to_tell": 2}}, "HSE06 against r²SCAN": {"on_each_member's_sign": {"agree": 4, "disagree": 0}, "on_each_pair's_order": {"agree": 4, "disagree": 0, "too_close_to_tell": 2}, "mean_difference": 0.02, "mean_absolute_difference_as_percent_of_the_mean_size": 2.9, "mean_absolute_difference_in_changes_between_members_as_percent_of_their_mean_size": 7.2}, "PBEsol against r²SCAN": {"on_each_member's_sign": {"agree": 4, "disagree": 0}, "on_each_pair's_order": {"agree": 4, "disagree": 0, "too_close_to_tell": 2}, "mean_difference": -0.0775, "mean_absolute_difference_as_percent_of_the_mean_size": 11.3, "mean_absolute_difference_in_changes_between_members_as_percent_of_their_mean_size": 8.6}}}, {"quantity": "C 1s binding energy from the clean face's vacuum level, in eV", "methods_and_checks": ["Plane-wave PAW DFT in VASP 6.6.1, as the difference of total energies with and without a core hole, corrected on a surface for the hole's periodic images. Each functional takes the same structure, which r²SCAN+rVV10 in our DFT code relaxed, mostly from a learned potential's proposal. Each element's binding energies are tied to one measured line, so the functionals' agreement on their size shows little, and it's their changes between members that test them. The runs have a frozen core, and on our test molecules r²SCAN's 2p shifts of Al, Si, P and S were on average 6 to 7% larger than all-electron PySCF's, by up to 0.6 eV, and some metals' were off by as large a share or more. A small shift whose initial- and final-state parts nearly cancel can be off by a larger one. A member with unlike atoms of an element gives the sort that its note names. Unless the quantity names an element, that atom can be of another element from one member to the next, as the one that binds comes first. Outside metals each face has its own zero, its vacuum level, so a change of binding energy between faces includes that of their potentials, and spectra wouldn't show it as it stands. Members can differ in their site and coverage, and their own records have the known errors."], "members": [{"member": "bare Si₀.₅Ge₀.₅(100), with buckled dimers (p(2×2))", "note": "1s of C in C2H5, bonded to 2 H and C, and to Si of the surface; its sort is unchecked against measurements", "r²SCAN": 288.82, "HSE06": 288.81, "PBEsol": 288.85}, {"member": "Si₀.₅Ge₀.₅(100)-(2×1), with one Cl on each dimer atom", "note": "1s of C in C2H5, bonded to 2 H and C, and to Si of the surface; its sort is unchecked against measurements", "r²SCAN": 289.29, "HSE06": 289.35, "PBEsol": 289.3}, {"member": "Si₀.₅Ge₀.₅(100)-(2×1), with one H on each dimer atom", "note": "1s of C in C2H5, bonded to 2 H and C, and to Si of the surface; its sort is unchecked against measurements", "r²SCAN": 289.48, "HSE06": 289.51, "PBEsol": 289.47}, {"member": "Si₀.₅Ge₀.₅(100), with OH on each dimer's Si and H on its Ge, on alternate sides of the row", "note": "1s of C in C2H5, bonded to 2 H and C, and to Si of the surface; its sort is unchecked against measurements", "r²SCAN": 288.77, "HSE06": 288.83, "PBEsol": 288.79}], "agreement": {"margin": 0.1, "all methods": {"on_each_member's_sign": {"agree": 4, "disagree": 0}, "on_each_pair's_order": {"agree": 5, "disagree": 0, "too_close_to_tell": 1}}, "HSE06 against r²SCAN": {"on_each_member's_sign": {"agree": 4, "disagree": 0}, "on_each_pair's_order": {"agree": 5, "disagree": 0, "too_close_to_tell": 1}, "mean_difference": 0.035, "mean_absolute_difference_as_percent_of_the_mean_size": 0.0, "mean_absolute_difference_in_changes_between_members_as_percent_of_their_mean_size": 9.2}, "PBEsol against r²SCAN": {"on_each_member's_sign": {"agree": 4, "disagree": 0}, "on_each_pair's_order": {"agree": 5, "disagree": 0, "too_close_to_tell": 1}, "mean_difference": 0.0125, "mean_absolute_difference_as_percent_of_the_mean_size": 0.0, "mean_absolute_difference_in_changes_between_members_as_percent_of_their_mean_size": 5.0}}}, {"quantity": "shift from free AlEt3's C bonded to 2 H, C and Al, in eV", "methods_and_checks": ["Plane-wave PAW DFT in VASP 6.6.1, as the difference of total energies with and without a core hole, corrected on a surface for the hole's periodic images. Each functional takes the same structure, which r²SCAN+rVV10 in our DFT code relaxed, mostly from a learned potential's proposal. Each element's binding energies are tied to one measured line, so the functionals' agreement on their size shows little, and it's their changes between members that test them. The runs have a frozen core, and on our test molecules r²SCAN's 2p shifts of Al, Si, P and S were on average 6 to 7% larger than all-electron PySCF's, by up to 0.6 eV, and some metals' were off by as large a share or more. A small shift whose initial- and final-state parts nearly cancel can be off by a larger one. A member with unlike atoms of an element gives the sort that its note names. Unless the quantity names an element, that atom can be of another element from one member to the next, as the one that binds comes first. Outside metals each face has its own zero, its vacuum level, so a change of binding energy between faces includes that of their potentials, and spectra wouldn't show it as it stands. Members can differ in their site and coverage, and their own records have the known errors."], "members": [{"member": "bare Si₀.₅Ge₀.₅(100), with buckled dimers (p(2×2))", "note": "1s of C in C2H5, bonded to 2 H and C, and to Si of the surface; counted from free AlEt3's C bonded to 2 H, C and Al; its sort is unchecked against measurements", "r²SCAN": -0.54, "HSE06": -0.59, "PBEsol": -0.63}, {"member": "Si₀.₅Ge₀.₅(100)-(2×1), with one Cl on each dimer atom", "note": "1s of C in C2H5, bonded to 2 H and C, and to Si of the surface; counted from free AlEt3's C bonded to 2 H, C and Al; its sort is unchecked against measurements", "r²SCAN": -0.07, "HSE06": -0.04, "PBEsol": -0.18}, {"member": "Si₀.₅Ge₀.₅(100)-(2×1), with one H on each dimer atom", "note": "1s of C in C2H5, bonded to 2 H and C, and to Si of the surface; counted from free AlEt3's C bonded to 2 H, C and Al; its sort is unchecked against measurements", "r²SCAN": 0.12, "HSE06": 0.11, "PBEsol": -0.01}, {"member": "Si₀.₅Ge₀.₅(100), with OH on each dimer's Si and H on its Ge, on alternate sides of the row", "note": "1s of C in C2H5, bonded to 2 H and C, and to Si of the surface; counted from free AlEt3's C bonded to 2 H, C and Al; its sort is unchecked against measurements", "r²SCAN": -0.59, "HSE06": -0.57, "PBEsol": -0.69}], "agreement": {"margin": 0.1, "all methods": {"on_each_member's_sign": {"agree": 2, "disagree": 0, "too_close_to_tell": 2}, "on_each_pair's_order": {"agree": 5, "disagree": 0, "too_close_to_tell": 1}}, "HSE06 against r²SCAN": {"on_each_member's_sign": {"agree": 3, "disagree": 0, "too_close_to_tell": 1}, "on_each_pair's_order": {"agree": 5, "disagree": 0, "too_close_to_tell": 1}, "mean_difference": -0.0025, "mean_absolute_difference_as_percent_of_the_mean_size": 8.3, "mean_absolute_difference_in_changes_between_members_as_percent_of_their_mean_size": 10.4}, "PBEsol against r²SCAN": {"on_each_member's_sign": {"agree": 2, "disagree": 0, "too_close_to_tell": 2}, "on_each_pair's_order": {"agree": 5, "disagree": 0, "too_close_to_tell": 1}, "mean_difference": -0.107, "mean_absolute_difference_as_percent_of_the_mean_size": 32.6, "mean_absolute_difference_in_changes_between_members_as_percent_of_their_mean_size": 5.0}}}, {"quantity": "shift from free AlEt3's C bonded to 3 H and C, in eV", "methods_and_checks": ["Plane-wave PAW DFT in VASP 6.6.1, as the difference of total energies with and without a core hole, corrected on a surface for the hole's periodic images. Each functional takes the same structure, which r²SCAN+rVV10 in our DFT code relaxed, mostly from a learned potential's proposal. Each element's binding energies are tied to one measured line, so the functionals' agreement on their size shows little, and it's their changes between members that test them. The runs have a frozen core, and on our test molecules r²SCAN's 2p shifts of Al, Si, P and S were on average 6 to 7% larger than all-electron PySCF's, by up to 0.6 eV, and some metals' were off by as large a share or more. A small shift whose initial- and final-state parts nearly cancel can be off by a larger one. A member with unlike atoms of an element gives the sort that its note names. Unless the quantity names an element, that atom can be of another element from one member to the next, as the one that binds comes first. Outside metals each face has its own zero, its vacuum level, so a change of binding energy between faces includes that of their potentials, and spectra wouldn't show it as it stands. Members can differ in their site and coverage, and their own records have the known errors."], "members": [{"member": "bare Si₀.₅Ge₀.₅(100), with buckled dimers (p(2×2))", "note": "1s of C in C2H5, bonded to 3 H and C; counted from free AlEt3's C bonded to 3 H and C; its sort is unchecked against measurements", "r²SCAN": -0.98, "HSE06": -1.01, "PBEsol": -1.06}, {"member": "Si₀.₅Ge₀.₅(100)-(2×1), with one Cl on each dimer atom", "note": "1s of C in C2H5, bonded to 3 H and C; counted from free AlEt3's C bonded to 3 H and C; its sort is unchecked against measurements", "r²SCAN": -0.63, "HSE06": -0.6, "PBEsol": -0.72}, {"member": "Si₀.₅Ge₀.₅(100)-(2×1), with one H on each dimer atom", "note": "1s of C in C2H5, bonded to 3 H and C; counted from free AlEt3's C bonded to 3 H and C; its sort is unchecked against measurements", "r²SCAN": -0.37, "HSE06": -0.38, "PBEsol": -0.46}, {"member": "Si₀.₅Ge₀.₅(100), with OH on each dimer's Si and H on its Ge, on alternate sides of the row", "note": "1s of C in C2H5, bonded to 3 H and C; counted from free AlEt3's C bonded to 3 H and C; its sort is unchecked against measurements", "r²SCAN": -1.21, "HSE06": -1.18, "PBEsol": -1.28}], "agreement": {"margin": 0.1, "all methods": {"on_each_member's_sign": {"agree": 4, "disagree": 0}, "on_each_pair's_order": {"agree": 6, "disagree": 0}}, "HSE06 against r²SCAN": {"on_each_member's_sign": {"agree": 4, "disagree": 0}, "on_each_pair's_order": {"agree": 6, "disagree": 0}, "mean_difference": 0.005, "mean_absolute_difference_as_percent_of_the_mean_size": 3.1, "mean_absolute_difference_in_changes_between_members_as_percent_of_their_mean_size": 7.7}, "PBEsol against r²SCAN": {"on_each_member's_sign": {"agree": 4, "disagree": 0}, "on_each_pair's_order": {"agree": 6, "disagree": 0}, "mean_difference": -0.0825, "mean_absolute_difference_as_percent_of_the_mean_size": 10.3, "mean_absolute_difference_in_changes_between_members_as_percent_of_their_mean_size": 2.4}}}, {"quantity": "shift from the substrate's own line, of a surface atom that the species has changed, in eV", "methods_and_checks": ["Plane-wave PAW DFT in VASP 6.6.1, as the difference of total energies with and without a core hole, corrected on a surface for the hole's periodic images. Each functional takes the same structure, which r²SCAN+rVV10 in our DFT code relaxed, mostly from a learned potential's proposal. Each element's binding energies are tied to one measured line, so the functionals' agreement on their size shows little, and it's their changes between members that test them. The runs have a frozen core, and on our test molecules r²SCAN's 2p shifts of Al, Si, P and S were on average 6 to 7% larger than all-electron PySCF's, by up to 0.6 eV, and some metals' were off by as large a share or more. A small shift whose initial- and final-state parts nearly cancel can be off by a larger one. A member with unlike atoms of an element gives the sort that its note names. Unless the quantity names an element, that atom can be of another element from one member to the next, as the one that binds comes first. Outside metals each face has its own zero, its vacuum level, so a change of binding energy between faces includes that of their potentials, and spectra wouldn't show it as it stands. Members can differ in their site and coverage, and their own records have the known errors."], "members": [{"member": "bare Si₀.₅Ge₀.₅(100), with buckled dimers (p(2×2))", "note": "3d5/2 of surface Ge bonded to 3 Si, and to Al of the species; its sort is unchecked against measurements", "r²SCAN": -0.18, "HSE06": -0.15, "PBEsol": -0.17}, {"member": "Si₀.₅Ge₀.₅(100)-(2×1), with one Cl on each dimer atom", "note": "2p3/2 of surface Si bonded to Si and 2 Ge, and to C of the species; its sort is unchecked against measurements", "r²SCAN": 0.02, "HSE06": 0.03, "PBEsol": -0.01}, {"member": "Si₀.₅Ge₀.₅(100)-(2×1), with one H on each dimer atom", "note": "2p3/2 of surface Si bonded to H, Si and Ge, and to C of the species; its sort is unchecked against measurements", "r²SCAN": 0.5, "HSE06": 0.5, "PBEsol": 0.4}, {"member": "Si₀.₅Ge₀.₅(100), with OH on each dimer's Si and H on its Ge, on alternate sides of the row", "note": "2p3/2 of surface Si bonded to Si and 2 Ge, and to C of the species; its sort is unchecked against measurements", "r²SCAN": 0.26, "HSE06": 0.26, "PBEsol": 0.22}], "agreement": {"margin": 0.1, "all methods": {"on_each_member's_sign": {"agree": 3, "disagree": 0, "too_close_to_tell": 1}, "on_each_pair's_order": {"agree": 6, "disagree": 0}}, "HSE06 against r²SCAN": {"on_each_member's_sign": {"agree": 3, "disagree": 0, "too_close_to_tell": 1}, "on_each_pair's_order": {"agree": 6, "disagree": 0}, "mean_difference": 0.01, "mean_absolute_difference_as_percent_of_the_mean_size": 4.2, "mean_absolute_difference_in_changes_between_members_as_percent_of_their_mean_size": 4.4}, "PBEsol against r²SCAN": {"on_each_member's_sign": {"agree": 3, "disagree": 0, "too_close_to_tell": 1}, "on_each_pair's_order": {"agree": 6, "disagree": 0}, "mean_difference": -0.04, "mean_absolute_difference_as_percent_of_the_mean_size": 18.7, "mean_absolute_difference_in_changes_between_members_as_percent_of_their_mean_size": 14.9}}}]}